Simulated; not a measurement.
{"step": "Ir(C2H4)(acac)* → Ir(C2H4)* + acac*", "abbreviations": {"acac": "acetylacetonate, C5H7O2"}, "face": "Ir(211)", "about": "Part of a network of reactions for the thermal atomic layer deposition of Ir on itself. The slab was cut from the crystal at rev-vdW-DF2's lattice (a = 3.859 Å), and is 8.5 Å thick, with its lowest 50% of atoms held. It has (111) terraces three atoms wide, between (100) steps. In rev-vdW-DF2's tests of this slab with Cl, CO and an adatom, a finer k-mesh than the energies' moved an energy of adsorption by up to 0.008 eV (0.4%), a wider cell (where the site was the same) by 0.009 eV (0.5%), and more held layers by 0.02 eV (1.2%), where the percentages are of those energies' mean size.", "method": "Plane-wave PAW DFT in our DFT code. rev-vdW-DF2 made the structures and vibrations, from starts that learned potentials proposed, and r²SCAN+rVV10, optB88-vdW and RPBE are single points on those structures. optB88-vdW is close kin to rev-vdW-DF2, so their agreement shows little, and RPBE has no dispersion, so it binds large fragments too weakly. A star marks what is adsorbed. Each fragment is alone in its cell on a clean face, where a film that grows is crowded and rough. Energies are electronic, with no zero-point energy unless they say so. The slab is Ir120, with its lowest 60 atoms held, in a cell of 1.82 nm² by 25 Å, with a dipole correction. Its k-mesh is 2×2 shifted for structures and 2×2 shifted for energies, which are extrapolated from a Gaussian smearing of 0.2 eV. Each energy had a search for lower electronic states. rev-vdW-DF2's also tested for a magnet, and the other methods have spin only where it found one. Wavenumbers are with the slab held still, so by the reduced mass the stretch of a bond to one of its atoms is too low, by up to about half where that atom is much the lighter. Reactants and products are each at their lowest found, and apart, from runs that aren't among those timed here. Atoms count as bonded within 1.22 times the sum of their covalent radii plus 0.1 Å, and hollows of different stacking aren't told apart.", "search": "The learned potential PET-MAD began 32 scans, and refined the lowest, which it also tried at 24 other places. Another learned potential climbed from 32 copies of the lowest tops. DFT tried 4 of the lowest paths, and a lower one may exist. Moves between sites and conformers are taken to be faster than the step. One calculator jumped between all these structures, which is the likely cause of any warning on its trajectory's energy.", "known_errors": ["Against 15 barriers of small molecules on Ru, Rh, Ir and NiAl, derived from measurements (three are those of functionals that match molecular beams, one of them RPBE), the mean absolute error was 0.41 eV (46% of the mean size) in rev-vdW-DF2, 0.50 (55%) in r²SCAN+rVV10, 0.35 (39%) in optB88-vdW and 0.16 (18%) in RPBE. On average rev-vdW-DF2 put the 7 from the gas 0.56 eV (77%) too low, the 5 splittings on the surface 0.29 eV (31%) too low and the 3 recombinations 0.28 eV (22%) too high. In rev-vdW-DF2, 29 differences between them of over 0.2 eV (0.87 on average) were 58% off, and 86% had the right sign. So rev-vdW-DF2 missed our pass mark (0.2 eV and 25%, with differences under 50% off and 85% right in sign). RPBE met it. Trends between faces are barely tested. No measured case had a halogen, a precursor or a large ligand, or was on Mo or a silicide.", "In all 26 whole reactions that were checked against tabulated enthalpies (of metal halides, carbonyls and RuO₄), all four methods put the way from the gaseous precursor to the film too far uphill, by a mean 1.6 to 1.9 eV a molecule (47% to 57% of the mean size). Their spread doesn't show this error, and how it's shared among the steps is unknown.", "A random 162 steps were searched again on PET-MAD alone, about three times as hard and from another seed. In rev-vdW-DF2 its top was over 0.1 eV lower (about 14% of a typical barrier) in 24, and that much higher in 11. Only 10 of the lower ones were converged saddles that lead to the products, and those were at most 0.5 eV lower.", "As a test of the program alone, VASP made r²SCAN+rVV10 single points on the same structures for 1099 steps of smaller fragments without spin. Its barriers differed from our DFT code's by a mean 0.004 eV (0.6% of their mean size), and by at most 0.03."], "outcome": "The top is a saddle that was converged on DFT's forces, with a negative curvature along its mode. DFT relaxations from its two sides gave the structures before and after it. Those could stop at 0.05 eV/Å, so either may be a shelf and no true minimum.", "top_above_the_reactants_eV": {"rev-vdW-DF2": 0.4, "r²SCAN+rVV10": 0.46, "optB88-vdW": 0.38, "RPBE": 0.23, "range": "0.23 eV, 63% of their mean size (0.08 eV without RPBE)"}, "reaction_energy_eV": {"rev-vdW-DF2": -0.61, "r²SCAN+rVV10": -0.59, "optB88-vdW": -0.55, "RPBE": -0.93, "range": "0.38 eV, 57% of their mean size (0.06 eV without RPBE)", "signs": "agree"}, "rates": {"about": "By transition-state theory, at kT/h over the highest in free energy of the top and the two sides, with no tunnelling, diffusion or count of equivalent paths. Where two fragments meet, a constant is per site, and is to be multiplied by both coverages. The adsorbate's atoms vibrate harmonically on a rigid slab, with imaginary modes and those under 50 cm⁻¹ raised to that, which understates the entropy of what is loosely bound.", "°C": [200, 300, 400], "forward": {"rev-vdW-DF2_zero_point_change_to_the_top_eV": 0.02, "rev-vdW-DF2_prefactor_over_the_top_at_300_°C_per_s": "2.5e+12", "log10_rate_constant_per_s": {"rev-vdW-DF2": [7.9, 8.7, 9.2], "r²SCAN+rVV10": [7.3, 8.2, 8.8], "optB88-vdW": [8.1, 8.8, 9.4], "RPBE": [9.7, 10.2, 10.5], "range": [2.4, 2.0, 1.7], "range_without_RPBE": [0.8, 0.6, 0.6]}}, "backward": {"rev-vdW-DF2_zero_point_change_to_the_top_eV": -0.01, "rev-vdW-DF2_prefactor_over_the_top_at_300_°C_per_s": "2.0e+12", "log10_rate_constant_per_s": {"rev-vdW-DF2": [1.6, 3.5, 4.8], "r²SCAN+rVV10": [1.1, 3.1, 4.5], "optB88-vdW": [2.4, 4.2, 5.4], "RPBE": [0.0, 2.2, 3.7], "range": [2.4, 2.0, 1.7], "range_without_RPBE": [1.3, 1.1, 0.9]}}}, "in_rev-vdW-DF2": {"apart": {"Ir(C2H4)(acac)*": "Ir to 5 Ir; C to 1 Ir (×3); O to 1 Ir", "Ir(C2H4)*": "Ir to 5 Ir", "acac*": "C to 1 Ir (×2); O to 1 Ir (×2)"}, "along_the_path": {"before": {"eV_against_the_top_on_the_structures_mesh": -0.07, "parting_Ir1–O13_Å": 2.25, "bonded": "Ir to 5 Ir; C to 1 Ir (×2); O to 1 Ir"}, "top": {"eV_against_the_top_on_the_structures_mesh": 0.0, "parting_Ir1–O13_Å": 2.83, "bonded": "Ir to 5 Ir; C to 1 Ir (×2); O to 1 Ir"}, "after": {"eV_against_the_top_on_the_structures_mesh": -0.28, "parting_Ir1–O13_Å": 4.69, "bonded": "Ir to 5 Ir; C to 1 Ir (×2); O to 1 Ir"}}, "at_the_top": {"bonds_to_the_slab_Å": {"Ir1–Ir(s)": [2.58, 2.6, 2.64, 2.71, 2.78], "C14–Ir(s)": [2.17], "C16–Ir(s)": [2.2], "O21–Ir(s)": [2.0]}, "own_bonds_Å": {"Ir1–C2": 2.14, "Ir1–C5": 2.15, "C2–C5": 1.42, "C8–C12": 1.5, "C12–O13": 1.25, "C12–C14": 1.48, "C14–C16": 1.46, "C16–C17": 1.5, "C16–O21": 1.37}, "bader_charge_e": -0.32, "bader_charges_e": {"Ir1": 0.22, "C2": -0.12, "C5": -0.11, "C8": -0.0, "C12": 0.91, "O13": -1.09, "C14": -0.14, "C16": 0.5, "C17": 0.04, "O21": -0.95}, "work_function_eV": {"clean": 5.53, "with_it": 4.92}, "d_band_centre_of_the_bonded_atoms_when_clean_eV": -2.06, "largest_move_of_a_slab_atom_Å": 0.11, "wavenumbers_cm-1": "46i 62 79 89 97 105 121 126 129 139 149 151 160 189 221 289 345 354 391 435 469 504 546 568 595 684 745 784 847 866 908 936 950 965 983 990 996 1124 1174 1174 1231 1290 1328 1346 1352 1387 1397 1405 1415 1430 1454 1545 2867 2929 2975 3001 3003 3003 3018 3054 3058 3077 3104", "structure_Å": "Ir1 0.00 0.00 0.83; C2 -0.75 0.35 2.81; H3 -0.56 -0.56 3.39; H4 -1.79 0.69 2.84; C5 0.30 1.26 2.55; H6 0.08 2.30 2.31; H7 1.28 1.10 3.01; C8 3.79 -2.53 3.19; H9 4.20 -2.15 4.14; H10 3.15 -3.40 3.39; H11 4.65 -2.84 2.57; C12 3.01 -1.45 2.50; O13 1.77 -1.57 2.37; C14 3.63 -0.22 1.98; H15 2.84 0.52 1.84; C16 4.94 0.40 2.06; C17 6.15 -0.06 2.83; H18 6.22 -1.16 2.85; H19 7.05 0.34 2.36; H20 6.09 0.32 3.86; O21 4.90 1.76 1.88; Ir(s) -0.13 1.36 -1.36; Ir(s) 0.44 -1.39 -1.32; Ir(s) 2.27 0.45 -0.72; Ir(s) -2.36 0.85 0.02; Ir(s) -1.83 -1.84 0.03; Ir(s) 4.63 -0.50 0.08; Ir(s) 4.20 2.23 0.07"}}, "notes": ["Whatever has over nine atoms other than H is in a wider cell than the rest. Each energy is taken against its own cell's clean slab."], "run_times": ["a search for a fragment's poses with the learned potential PET-MAD (141 atoms): 2,529 s on 16 vCPUs (Intel Xeon).", "a search for a step's saddles with the learned potential PET-MAD (141 atoms): 4,009 s on 16 vCPUs (Intel Xeon).", "rev-vdW-DF2 search for a saddle and its ends in our DFT code, with the learned potential PET-MAD choosing the steps, 2 runs (141 atoms): 2,044 to 4,499 s each on 16 vCPUs (AMD EPYC, Intel Xeon).", "rev-vdW-DF2 relaxation of a slab in our DFT code (120 atoms): 117 s on 16 vCPUs (AMD EPYC).", "rev-vdW-DF2 single point on a slab in our DFT code, with a search for lower electronic states, 3 runs (120 to 141 atoms): 74 to 692 s each on 16 vCPUs (AMD EPYC).", "r²SCAN+rVV10 single point on a slab in our DFT code, with a search for lower electronic states, 2 runs (120 to 141 atoms): 294 to 783 s each on 16 vCPUs (AMD EPYC, Intel Xeon).", "optB88-vdW single point on a slab in our DFT code, with a search for lower electronic states, 2 runs (120 to 141 atoms): 104 to 106 s each on 16 vCPUs (AMD EPYC).", "RPBE single point on a slab in our DFT code, with a search for lower electronic states, 2 runs (120 to 141 atoms): 81 to 82 s each on 16 vCPUs (AMD EPYC).", "searches for saddles and their ends with a learned potential, and not DFT (141 atoms): 43 s on one shared H100.", "rev-vdW-DF2 force constants of an adsorbate by finite differences in our DFT code, 4 runs (141 atoms): 1,167 to 2,385 s each on 16 vCPUs (AMD EPYC, Intel Xeon)."]}